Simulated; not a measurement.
{"formula": "Cs2Ce2PuS6", "space_group": "C2/m", "property": "plasma frequency and Fermi velocity", "method": {"name": "r²SCAN+rVV10", "program": "The DFT code and BoltzTraP2 26.3.1", "known_error": "In our tests on 28 metals, its plasma frequencies missed the measured ones by 13% in the median and were mostly too high, most of all in the magnets Fe and FeSn, at 1.7 and 2.6 times the measured."}, "notes": ["BoltzTraP2 interpolated the bands from 462 irreducible k-points. The sums over the Fermi surface are at 300 K, without spin–orbit coupling. The plasma frequency is Drude's, unscreened. All electrons are taken to have one mean free path λ, which isn't calculated. Correlations that make electrons heavier are left out.", "In reality an actinide's 5f bands are much changed by spin–orbit coupling and by correlation, which are left out, so these figures are only a rough guide wherever those bands reach the Fermi level.", "These are the figures of the magnetic order that is given, and can change much with that order.", "Where Ce's 4f states lie at the Fermi level, their correlation can make the real velocity and plasma frequency far lower.", "The remaining notes are on the crystal's structure and ground state.", "r²SCAN leaves the 4f electron of trivalent Ce at the Fermi level, which can make an insulator a metal. A partly filled 4f shell has several states in r²SCAN, and a calculation can end in one that is up to 0.1 eV per atom above the lowest.", "A partly filled 5f shell has several states in r²SCAN, and a calculation can end in one that is up to 0.1 eV per atom above the lowest, with another gap and another ranking of the magnetic orders.", "r²SCAN+rVV10 can give a metal moments that are too large, or that the real one lacks, and can choose the wrong order."], "caution": "Some of these results are doubtful; see the notes after them.", "structure": {"cell": {"a": 7.16, "b": 12.441, "c": 8.462, "beta": 106.45}, "sites": [["Cs", "4g", 0, 0.1667, 0], ["Ce", "4h", 0, 0.3339, 0.5], ["Pu", "2c", 0, 0, 0.5], ["S", "4i", 0.2707, 0, 0.3212], ["S", "8j", 0.2244, 0.1674, 0.6788]], "relaxed_in": "r²SCAN+rVV10", "starting_structure": "a calculated one from the Alexandria database"}, "values": {"plasma_frequency_eV": 0.15, "rms_fermi_velocity_1e5_m_per_s": 0.14, "resistivity_times_mean_free_path_1e-16_ohm_m2": 301, "lowest_plasma_frequency_eV": 0.02, "highest_plasma_frequency_eV": 0.21, "resistivity_times_mean_free_path_along_best_axis_1e-16_ohm_m2": 164, "resistivity_times_mean_free_path_along_worst_axis_1e-16_ohm_m2": null, "spin_polarisation_of_current_percent": 100}, "ground_state": {"method": "r²SCAN+rVV10", "program": "dft", "energy_above_hull_meV_per_atom": 12, "magnetic_order": "ferromagnetic", "kind_of_order_is_decided_in_this_method": false}, "notes_on_the_results": {"notes": ["The plasma frequency is 0.21 eV along b, 0.16 along a and 0.02 normal to the ab plane, with a root mean square of 0.15.", "The resistivity times λ is 164 × 10⁻¹⁶ Ω m² along b, 262 along a and 14000 normal to the ab plane, with a harmonic mean of 301. A product of over 999 isn't given as a value, since it is only rough, and the k-mesh's noise can make it far too low.", "The mean plasma frequency is 0.15 eV for the majority spin and 0.00 eV for the minority spin, which add in squares. In these sums the two spins have 1.63 and 0.00 states per eV and atom. With one relaxation time, the current's spin polarisation is 100%, in favour of the majority spin.", "A plasma frequency under 0.2 eV may be mostly the k-mesh's noise.", "The remaining notes are on the crystal's structure and ground state.", "The ground state's moments on plutonium are the spins alone, without the orbital moments that spin–orbit coupling brings. The real moments on plutonium, and their order, may be quite different, or they may vanish.", "The magnetic order is undecided, since the lowest states are too close to rank with confidence.", "The ground state's Fermi level lies less than 0.1 eV below a gap of about 0.6 eV, with 1 hole between them for every 11 atoms. r²SCAN puts the filled 5f levels of plutonium too high and the empty ones too low, which can close a gap, and then makes its magnetic order unreliable."]}, "run_times": {"this_property": ["r²SCAN+rVV10 single point with band energies, 5 runs (11 atoms, 288 k-points, spin-polarised): from 98 s (bands at 72 k-points) to 6.0 min (bands at 462 k-points) on 16 vCPUs, summing to 21 min.", "BoltzTraP2, band interpolation and Boltzmann transport, 3 runs (11 atoms, 5 bands): from 2 s (72 irreducible k-points) to 3 s (462 irreducible k-points) on 4 vCPUs (AMD EPYC), summing to 7 s.", "Together these used 5.6 vCPU-hours."]}}